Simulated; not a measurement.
{"fragment": "CH3C(CH)CH2", "formula": "C4H6", "face": "NiAl(110)", "about": "Part of a network of reactions for the thermal atomic layer deposition of NiAl on itself. The slab was cut from the crystal at rev-vdW-DF2's lattice (a = 2.881 Å), and is 6.2 Å thick, with its lowest 50% of atoms held and Al and Ni outermost. In rev-vdW-DF2 it had the lowest surface energy of 8 endings of 5 low-index faces that aren't polar, each in its smallest cell, at chemical potentials midway between those of the film's equilibria with its two neighbouring solids. In rev-vdW-DF2's tests of this slab with Cl, CO and an adatom, a finer k-mesh than the energies' moved an energy of adsorption by up to 0.02 eV (1.2%), a wider cell (where the site was the same) by 0.01 eV (1.1%), and more held layers by 0.04 eV (2.9%), where the percentages are of those energies' mean size.", "method": "Plane-wave PAW DFT. rev-vdW-DF2 made the structures and vibrations, from starts that learned potentials proposed, and r²SCAN+rVV10, optB88-vdW and RPBE are single points on those structures. optB88-vdW is close kin to rev-vdW-DF2, so their agreement shows little, and RPBE has no dispersion, so it binds large fragments too weakly. A star marks what is adsorbed. Each fragment is alone in its cell on a clean face, where a film that grows is crowded and rough. Energies are electronic, with no zero-point energy unless they say so. The slab is Al32Ni32, with its lowest 32 atoms held, in a cell of 0.94 nm² by 22.5 Å, with a dipole correction. Its k-mesh is 2×2 shifted for structures and 3×3 for energies, which are extrapolated from a Gaussian smearing of 0.2 eV. Each energy had a search for lower electronic states. rev-vdW-DF2's also tested for a magnet, and the other methods have spin only where it found one. Free molecules and solids were relaxed in rev-vdW-DF2 too, in cells and meshes of their own, and each method has one cutoff for them and the slab. Atoms count as bonded within 1.22 times the sum of their covalent radii plus 0.1 Å, and hollows of different stacking aren't told apart. Wavenumbers are with the slab held still, so by the reduced mass the stretch of a bond to one of its atoms is too low, by up to about half where that atom is much the lighter.", "search": "The learned potential PET-MAD relaxed 112 starts, which were made by docking it at random sites. It then tried 64 changes to the lowest. Another learned potential relaxed 144 more starts. DFT relaxed 5 of the proposed structures.", "known_errors": ["Against 9 binding energies of H, O and small molecules on Ru, Rh and Ir, derived from measurements, the mean absolute error was 0.33 eV (29% of the mean size) in rev-vdW-DF2, 0.49 (43%) in r²SCAN+rVV10, 0.33 (29%) in optB88-vdW and 0.29 (25%) in RPBE. In rev-vdW-DF2, all of them were too strong. RPBE's error is mostly that of NH₃ and two alkanes, which it binds too weakly or not at all. In rev-vdW-DF2, 7 differences between them of over 0.2 eV (0.61 on average) were 25% off, and 100% had the right sign. So rev-vdW-DF2 missed our pass mark (0.2 eV and 25%, with differences under 50% off and 85% right in sign). Trends between faces are barely tested. No measured case had a halogen, a precursor or a large ligand, or was on Mo or a compound.", "A random 75 early fragments were searched again, about three times as hard and from another seed. In rev-vdW-DF2 that found a state over 0.1 eV lower (3% of a mean formation energy) in 6 of them, by at most 0.8 eV. The larger ones among them had had about 50 to 65 starts on PET-MAD, where later ones have 112."], "formation_energy_eV": {"reaction": "4 CH4(g) → CH3C(CH)CH2* + 5 H2(g)", "rev-vdW-DF2": 3.78, "r²SCAN+rVV10": 4.05, "optB88-vdW": 3.78, "RPBE": 5.24, "range": "1.46 eV, 35% of their mean size (0.27 eV without RPBE)", "signs": "agree"}, "in_rev-vdW-DF2": {"bonded": "C to 1 Al and 1 Ni (×2); C to 1 Ni", "bonds_to_the_slab_Å": {"C1–Al(s)": [2.0], "C1–Ni(s)": [2.07], "C3–Ni(s)": [2.24], "C4–Al(s)": [2.12], "C4–Ni(s)": [2.27]}, "own_bonds_Å": {"C1–C3": 1.41, "C3–C4": 1.48, "C3–C7": 1.51}, "bader_charge_e": -1.38, "bader_charges_e": {"C1": -0.81, "C3": -0.06, "C4": -0.59, "C7": 0.02}, "work_function_eV": {"clean": 4.89, "with_it": 4.25}, "d_band_centre_of_the_bonded_atoms_when_clean_eV": -1.53, "largest_move_of_a_slab_atom_Å": 0.22, "wavenumbers_cm-1": "99 131 189 209 259 305 352 443 505 538 593 817 832 962 981 1029 1039 1092 1233 1349 1356 1366 1425 1438 2584 2911 2917 2968 2971 3020", "poses_and_their_eV_above_it_on_the_structures_mesh": [["C to 1 Al and 1 Ni (×2); C to 1 Ni", 0.0], ["C to 1 Al and 2 Ni; C to 1 Ni; C to 1 Al", 0.11], ["C to 1 Al and 2 Ni; C to 1 Ni; C to 1 Al and 1 Ni", 0.17], ["C to 1 Al and 2 Ni; C to 1 Ni; C to 1 Al", 0.17], ["C to 1 Al and 1 Ni (×2); C to 1 Al", 0.18]], "structure_Å": "C1 0.00 0.00 1.53; H2 0.00 0.95 2.10; C3 0.94 -0.94 1.99; C4 0.76 -2.38 1.69; H5 1.23 -3.06 2.41; H6 -0.35 -2.64 1.71; C7 1.94 -0.60 3.07; H8 2.87 -1.17 2.96; H9 2.18 0.47 3.07; H10 1.51 -0.86 4.05; Al(s) -1.38 -0.31 0.11; Ni(s) 1.29 -0.17 -0.08; Al(s) 2.01 -2.74 0.02; Ni(s) -0.53 -2.84 -0.12"}, "run_times": ["a search for a fragment's poses with the learned potential PET-MAD (74 atoms): 448 s on 16 vCPUs (AMD EPYC).", "relaxations with a learned potential, and not DFT (74 atoms): 14 s on one shared H100.", "rev-vdW-DF2 relaxation of a slab, 6 runs (64 to 74 atoms): 23 to 116 s each on 16 vCPUs (AMD EPYC).", "rev-vdW-DF2 single point on a slab, with a search for lower electronic states, 3 runs (64 to 74 atoms): 11 to 200 s each on 16 vCPUs (AMD EPYC).", "r²SCAN+rVV10 single point on a slab, with a search for lower electronic states, 2 runs (64 to 74 atoms): 71 to 125 s each on 16 vCPUs (AMD EPYC).", "optB88-vdW single point on a slab, with a search for lower electronic states, 2 runs (64 to 74 atoms): 18 to 57 s each on 16 vCPUs (AMD EPYC).", "RPBE single point on a slab, with a search for lower electronic states, 2 runs (64 to 74 atoms): 17 to 28 s each on 16 vCPUs (AMD EPYC).", "rev-vdW-DF2 force constants of an adsorbate by finite differences in the DFT code, 2 runs (74 atoms): 392 to 423 s each on 16 vCPUs (AMD EPYC)."]}